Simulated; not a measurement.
{"formula": "AcOsH5", "space_group": "Cmcm", "property": "spin–orbit splittings at the band edges", "method": {"name": "r²SCAN with spin–orbit coupling", "program": "dft", "known_error": "In our tests on 11 semiconductors with no atom heavier than tellurium, r²SCAN's split-off energies were typically 5% under the measured ones (in Carrier and Wei, arXiv:cond-mat/0403409), while its gaps are usually too narrow, and its spin splittings have had only one test against measurement (Sakano et al., arXiv:1205.3005)."}, "notes": ["The bands, and so the gap, were made self-consistent with spin–orbit coupling, with no atom moved.", "The crystal has an inversion, which with time reversal keeps every level twofold, so no band's spins are split.", "Coordinates of k are in the reciprocal axes of the conventional cell.", "The remaining notes are on the crystal's structure and ground state.", "The gap in r²SCAN is typically 20 to 30% too narrow, by our tests.", "With spin–orbit coupling a gap in r²SCAN is usually too narrow, so it needn't be nearer the real one than the gap without."], "values": {"r²SCAN_gap_without_the_coupling_eV": 1.81, "r²SCAN_gap_with_the_coupling_eV": 1.65, "valence_top_at": "near k = (0.64, 0.01, 0)", "conduction_bottom_at": "near k = (0, 0.18, 0.24)", "valence_spin_splitting_meV": 0, "valence_spin_splitting_coefficient_α_eV_Å": 0, "conduction_spin_splitting_meV": 0, "conduction_spin_splitting_coefficient_α_eV_Å": 0}, "structure": {"cell": {"a": 5.207, "b": 8.818, "c": 6.591}, "sites": [["Ac", "4c", 0, 0.3393, 0.25], ["Os", "4a", 0, 0, 0], ["H", "4c", 0, 0.9126, 0.25], ["H", "16h", 0.2409, 0.12, 0.0668]], "relaxed_in": "r²SCAN", "starting_structure": "a guess, made by putting other elements into another crystal's structure, and relaxing or resizing it with learned potentials"}, "ground_state": {"method": "r²SCAN", "program": "dft", "energy_above_hull_meV_per_atom": 0, "magnetic_order": "none"}, "notes_on_the_results": {"notes": ["Without the coupling, neither edge is a threefold level that lies clear of the other bands, so no split-off energy is given."]}, "run_times": {"this_property": ["r²SCAN+SOC single point with band energies (14 atoms, 60 k-points, with a search for the band edges over many further k-points): 71 s on 16 vCPUs (AMD EPYC)."]}}